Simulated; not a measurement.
{"formula": "Zn4Se3S", "space_group": "P-43m", "property": "point defect", "of": {"defect": "F on Se's site"}, "method": {"name": "r²SCAN supercell at one k-point, searched from several starting structures in PBEsol, corrected for its size, and set against HSE06's band edges, with the energies of the states that are stable or nearly so from a larger supercell of 96 atoms", "program": "VASP 6.6.1, with our DFT code for the band edges and the permittivity, and pydefect 0.10.1 for the correction", "known_error": "Twenty donors' levels were 0.15 eV from measured ones on average, but the seven deeper than 0.1 eV were 0.4 off and the worst 1.4; formation energies were 0.5 eV off for Schottky and Frenkel pairs, nearly all in halides, and a like calculation of neutral oxygen vacancies was 0.8 eV off; those tests had no larger supercell."}, "notes": ["Charges from +1 to −1 were calculated, in a supercell of 48 atoms whose images lie 9.7 Å apart. There, at one mean-value k-point, away from Γ, VASP relaxed ten defect structures with PBEsol, and then, with r²SCAN, the best at each charge that the defect held. A relaxation stops, often at its first step in the second functional, once it is predicted to gain under 4 meV more in the first or 8 meV in the second, and that gain is counted. One that runs out of steps may have up to 50 meV left. The size correction (after Kumagai and Oba) uses a static permittivity of 9.3.", "The remaining notes are on the crystal's structure and ground state.", "The gap in r²SCAN is typically 20 to 30% too narrow, by our tests."], "caution": "Some of these results are doubtful; see the notes after them.", "structure": {"cell": {"a": 5.597}, "sites": [["Zn", "4e", 0.2436, 0.2436, 0.2436], ["Se", "3c", 0, 0.5, 0.5], ["S", "1a", 0, 0, 0]], "relaxed_in": "r²SCAN", "starting_structure": "an ordered model of a disordered alloy, made by putting other elements into a structure from the Materials Project or the Crystallography Open Database and relaxing it with the learned potential PET-OMat"}, "values": {"host_band_gap_eV": 2.58, "stable_charges": [1, -1], "transition_levels": [{"charges": "+1/-1", "above_valence_band_eV": 2.01, "below_conduction_band_eV": 0.57}], "formation_energy_with_fermi_level_at_valence_band_top_eV": {"+1": -0.25, "-1": 3.77}, "formation_energy_with_fermi_level_in_mid_gap_eV": 1.04, "growth_for_these_energies": {"favours_the_defect": "most", "chemical_potentials_from_elements_at_0_K_eV": {"F": -3.89, "Se": -1.7}, "in_equilibrium_with": ["the phases into which the crystal would decompose, in its place", "elemental Zn", "solid ZnS from the Materials Project", "solid ZnF₂ from the Materials Project"]}}, "ground_state": {"method": "r²SCAN", "program": "our DFT code", "energy_above_hull_meV_per_atom": 7, "magnetic_order": "none"}, "notes_on_the_results": {"notes": ["Aligned by the mean electrostatic potential, HSE06's valence-band top lies 0.36 eV below r²SCAN's, and its conduction-band bottom 0.21 eV above r²SCAN's, whose gap is 2.02 eV with the supercell's settings. Unless it is said below, a deep level stays put while those edges move, so its depth changes by that edge's shift.", "With r²SCAN, VASP also relaxed the states that are stable or nearly so in a larger supercell, of 96 atoms whose images lie 13.7 Å apart, and corrected them likewise. That changed their energies by 0.00 eV at +1, −0.03 eV at 0, −0.07 eV at 0 with the electron trapped and −0.04 eV at −1. The results include those changes, while the structures, the relaxation that follows a capture and any other state's energy are the first cell's. Counting from the valence-band top, the first cell alone gave (+1/−1) at 2.03 eV.", "The level (+1/−1) takes more than one electron at once (negative U), and there the charge 0 lies 0.31 eV higher with its electron self-trapped (and its self-interaction taken out).", "At a charge of +1, it has 2 Zn at 2.01 Å, where Se had 4 Zn at 2.45 Å, and lies 0.6 Å off the site. At a charge of −1, it has 2 Zn at 1.98 Å, where Se had 4 Zn at 2.45 Å, and lies 1.2 Å off the site, and 2 Zn atoms have moved 0.7 to 0.8 Å towards the defect's site.", "These energies put the crystal 7 meV per atom above its competing phases of other formulas, which is within the functional's error, so it is taken as level with them, which narrows the chemical potentials' range or fixes them.", "The following capture's numbers are only for information, and aren't settled, since one of its two states is never stable. At a charge of 0 the defect can capture a hole from the valence-band top, which frees 2.32 eV. The atoms then move, by 10.3 amu^½ Å in mass-weighted distance, and give 1.41 eV to phonons, so the emission peaks at 0.91 eV. Of that relaxation, 0.14 eV is the correction for the cell's size, mostly for the ions' polarisation beyond it. The motion and its forces are only those within the cell. By the forces that set off that motion, the phonons' mean energy is 17 meV, and so the Huang–Rhys factor is 81. That makes the band 0.37 eV wide at half its height in the cold, and 0.65 eV at 300 K. The two states' parabolas cross 0.15 eV up, which is the classical barrier to capture without light. Any error in HSE06's gap passes into these energies. This capture is at the level (+1/0), 2.32 eV above the valence-band top and 0.26 eV below the conduction-band bottom. That isn't among the levels above, since the state at a charge of 0 misses being stable by 0.31 eV where it comes nearest. In that state the electron traps itself. It is shared by two Zn, which close from 4.32 to 3.16 Å and hold 21% of its orbital each.", "With the Fermi level at the valence-band top, the formation energy is 2.07 eV at a charge of 0. By these runs that charge is never stable.", "F₂ is taken as no richer than at 1000 K and 1 bar, and all else is at 0 K. With the Fermi level less than 0.25 eV above the valence-band top its energy is below zero, so it would form until it had pushed the Fermi level back.", "Only the nearest neighbours are listed, so longer bonds may be left out. HSE06 often makes so wide a gap too narrow, by a few tenths of an eV or, in the widest, by over 2 eV, so levels may lie further from one edge or both than is given, and one just inside the true gap may be missed. The edges' error also passes into the formation energies of charged states, and of those with a shallow or localised carrier."]}, "run_times": {"this_property": ["Our DFT code, r²SCAN single point (8 atoms, 54 k-points): 5 s on 4 vCPUs (AMD EPYC).", "Our DFT code, HSE06 single point (8 atoms, 54 k-points): 9 s on 16 vCPUs (AMD EPYC).", "Our DFT code, r²SCAN single point with band energies (8 atoms, 108 k-points, bands at 4 k-points): 7 s on 4 vCPUs (AMD EPYC).", "Our DFT code, r²SCAN DFPT Γ-point phonons, permittivity and Born charges with their ground state (8 atoms, 5×5×5 k-mesh, 5×5×5 k-mesh for the density and further k-points of its own for the field's response): 20 s on 16 vCPUs (AMD EPYC).", "pydefect, finite-size charge corrections, 16 runs: 2 to 5 s each on 4 vCPUs (AMD EPYC), summing to 36 s.", "Its runs, timed or not, include those on the perfect crystal, and any on an element, but not those behind its hull of competing phases."]}}